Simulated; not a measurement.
{"formula": "AlN", "space_group": "P4_2/mnm", "property": "point defect", "of": {"defect": "S on N's site"}, "method": {"name": "HSE06 supercell at one k-point, with the atoms held where r²SCAN left them after a search in PBEsol, and corrected for its size", "program": "VASP 6.6.1, with our DFT code for the band gap and the permittivities, and pydefect 0.10.1 for the correction"}, "notes": ["Charges from +1 to −1 were calculated, in a supercell of 64 atoms whose images lie 9.7 Å apart. There, at one mean-value k-point, away from Γ, VASP relaxed eleven defect structures with PBEsol, and then, with r²SCAN, the best at each charge that the defect held. A relaxation stops, often at its first step in the second functional, once it is predicted to gain under 4 meV more in the first or 8 meV in the second, and that gain is counted. One that runs out of steps may have up to 50 meV left. The size correction (after Kumagai and Oba) uses a static permittivity of 6.9 to 8.3 by axis.", "Only the nearest neighbours are listed, so longer bonds may be left out.", "The remaining notes are on the crystal's structure and ground state.", "The gap in r²SCAN is typically 20 to 30% too narrow, by our tests."], "caution": "Some of these results are doubtful; see the notes after them.", "values": {"host_band_gap_eV": 5.2, "stable_charges": [1, -1], "further_charges_may_be_stable": true, "transition_levels": [{"charges": "+1/-1", "above_valence_band_eV": 5.1, "below_conduction_band_eV": 0.1}]}, "structure": {"cell": {"a": 5.286, "c": 3.1}, "sites": [["Al", "4f", 0.1768, 0.1768, 0], ["N", "4g", 0.1848, 0.8152, 0]], "relaxed_in": "r²SCAN", "starting_structure": "a calculated one from the Open Quantum Materials Database"}, "ground_state": {"method": "r²SCAN", "program": "our DFT code", "energy_above_hull_meV_per_atom": 33, "magnetic_order": "none"}, "notes_on_the_results": {"notes": ["VASP then ran HSE06 on three of the defect's structures and on the perfect cell, with the atoms held. Those are the states that were stable in r²SCAN or might become so, and the hybrid hasn't tested any other charge. The valence-band top is the perfect cell's highest level, moved by r²SCAN's step from its k-point to the true top, and the gap of 5.2 eV is HSE06's by our DFT code.", "As the Fermi level rises through the gap, the defect's charge goes from +1 to −1. (+1/−1) lies 5.10 eV above the valence-band top and 0.10 eV below the conduction-band bottom. It takes more than one electron at once, but there the charge 0 lies 0.02 eV higher, so near that a negative U isn't shown.", "Counting from the valence-band top, the study from r²SCAN's energies, in the same gap, has (+1/0) not settled.", "At a charge of +1, it has 4 Al at 2.16 to 2.26 Å, where N had 4 Al at 1.86 to 1.91 Å. At a charge of −1, it has 4 Al at 2.16 to 2.51 Å, where N had 4 Al at 1.86 to 1.91 Å, and one Al atom has moved 0.8 Å away from the defect's site.", "The level (+1/−1) lies so near the conduction-band bottom that the charge −1 may not be stable. HSE06 often makes so wide a gap too narrow, by a few tenths of an eV or, in the widest, by over 2 eV, so levels may lie further from one edge or both than is given, and one just inside the true gap may be missed.", "The remaining notes are on the crystal's structure and ground state.", "The crystal lies 33 meV per atom above another structure of this formula, a measured one (COD 9008860) in space group P6_3mc."], "on_the_method": {"known_error": "Twenty donors' levels were 0.13 eV from measured ones on average, but the eight deeper than 0.1 eV were 0.3 off and the worst 1.2."}}, "run_times": {"this_property": ["Our DFT code, r²SCAN single point (8 atoms, 90 k-points): 4 s on 4 vCPUs (AMD EPYC).", "Our DFT code, HSE06 single point with band energies (8 atoms, 54 k-points, bands at 1 k-point): 7 s on 16 vCPUs (AMD EPYC).", "Our DFT code, r²SCAN single point with band energies (8 atoms, 250 k-points, bands at 4 k-points): 5 s on 4 vCPUs (AMD EPYC).", "Our DFT code, r²SCAN DFPT Γ-point phonons, permittivity and Born charges with their ground state (8 atoms, 90 k-points, further k-points of its own for the field's response): 16 s on 4 vCPUs (AMD EPYC).", "pydefect, finite-size charge corrections, 15 runs: 2 to 3 s each on 4 vCPUs (AMD EPYC), summing to 34 s.", "Its runs, timed or not, include those on the perfect crystal, and the semilocal search for the defect's structures."]}}